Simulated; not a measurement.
{"formula": "KZn2(BO3)Br2", "space_group": "R32", "property": "orbital make-up of the electronic states", "method": {"name": "r²SCAN, with Löwdin's projections of the states", "program": "our DFT code", "known_error": "In our tests on 61 crystals, our DFT code and VASP agreed within 0.05 eV on a centre and 1 point on a share nine times in ten, but another choice of orbitals often changes a share by 10 to 60% of itself, and typically moves a centre by 0.1 eV, or by 0.3 for an early metal's d and 0.7 for a metal's p."}, "notes": ["Our DFT code projects the states on free atoms' orbitals, made orthogonal by Löwdin's method, and our own script averages over energy, so counts and shares are approximate.", "A shell's centre is the mean energy of the middle 80% of its filled states, over all its element's atoms, and its marks are the means around their 10% and 90% points. Its count includes its share of the bonds, so a formally empty shell has one too.", "What a shell has below the lowest energy that is counted, as in the 2s bands of N, O and F, is left out, so its count can be short.", "In our tests against measurement (in arXiv:1505.05245 and arXiv:2007.11150), r²SCAN put the d states of Zn and Cd 1.6 to 3.2 eV too high.", "Energies are from the valence-band top, and states are counted down to −12 eV, or −17 for K 3p and Zn 3d. A shell may have gaps between its marks, so its centre is a mean and needn't be a level. Weight in a distant band can pull a mark far out, and the centre too.", "The shares of the highest filled and the lowest empty state are means over any states that are degenerate with them. Those within 0.3 eV can differ, since a flatter band nearby can outweigh that state.", "These states are calculated without spin–orbit coupling, which would split Br 4p.", "The remaining notes are on the crystal's structure and ground state.", "The gap in r²SCAN is typically 20 to 30% too narrow, by our tests."], "caution": "Some of these results are doubtful; see the notes after them.", "structure": {"cell": {"a": 4.967, "c": 28.367}, "sites": [["K", "3a", 0, 0, 0], ["Zn", "6c", 0, 0, 0.1917], ["B", "3b", 0, 0, 0.5], ["O", "9e", 0.7234, 0, 0.5], ["Br", "6c", 0, 0, 0.2763]], "relaxed_in": "r²SCAN", "starting_structure": "a calculated one from the Open Quantum Materials Database"}, "values": {"filled_shells": {"K 3p": {"electrons_per_atom": 6.0, "centre_eV": -11.73, "lower_mark_eV": -11.8, "upper_mark_eV": -11.7}, "Zn 3d": {"electrons_per_atom": 10.0, "centre_eV": -4.18, "lower_mark_eV": -5.4, "upper_mark_eV": -2.1}, "B 2p": {"electrons_per_atom": 1.0, "centre_eV": -4.41, "lower_mark_eV": -6.2, "upper_mark_eV": -2.1}, "O 2p": {"electrons_per_atom": 5.2, "centre_eV": -3.04, "lower_mark_eV": -6.5, "upper_mark_eV": -0.4}, "Br 4p": {"electrons_per_atom": 5.7, "centre_eV": -0.87, "lower_mark_eV": -2.5, "upper_mark_eV": -0.4}}, "shares_within_0.3_eV_of_the_valence_band_top_percent": {"O 2p": 53, "Br 4p": 33, "Zn 3d": 13, "the rest": 2}, "shares_within_0.3_eV_of_the_conduction_band_bottom_percent": {"Br 4p": 3, "O 2p": 2, "the rest": 95}, "shares_of_the_highest_filled_state_percent": {"O 2p": 75, "Zn 3d": 15, "Br 4p": 8, "the rest": 2}, "shares_of_the_lowest_empty_state_percent": {"Br 4p": 2, "O 2p": 1, "the rest": 97}}, "ground_state": {"method": "r²SCAN", "program": "our DFT code", "energy_above_hull_meV_per_atom": 0, "magnetic_order": "none"}, "notes_on_the_results": {"notes": ["The highest energy at which K 3p holds most of the states is −11.62 eV, and the next band begins 4.60 eV above that.", "The rest of the states lies in shells that aren't named, such as most elements' outer s, or in no orbital, as between the atoms. At the conduction-band bottom it is so large that the named shells are a poor description. Most metals' empty p shells aren't projected on, so their neighbours' counts and shares take in part of that weight."]}, "run_times": {"this_property": ["Our DFT code, r²SCAN single point with density of states (9 atoms, 6×6×6 k-mesh, 13×13×13 k-mesh for the density of states): 20 s on 16 vCPUs (AMD EPYC)."]}}